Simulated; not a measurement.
{"formula": "PdTi4S8", "space_group": "R-3m", "property": "optical response and colour of a metal", "method": {"name": "r²SCAN", "program": "dft", "known_error": "In our tests on 21 metals, its reflectance near 633 nm missed the measured one by 4 percentage points in the median, but by 19 to 28 in copper, TiN and AuAl₂, and in an earlier test by 38 in VN."}, "notes": ["The spectrum is that of independent particles, without local fields or spin–orbit coupling. The free electrons' damping isn't calculated, but taken as 0.1 eV. The transitions between bands are smeared by 0.1 eV, and their lifetimes, which would smooth peaks and dips, are left out.", "A reflectance is a flat surface's at normal incidence, and the colour is that of its mirror reflection in daylight. They and ε are means over polarisations. The film is free-standing and has that mean ε, and the sunlight is AM1.5G. The sphere is far smaller than the wavelength, and a value for a range is a mean over photon energy. The dip is the lowest clear local minimum from 390 to 750 nm, and its place is only rough.", "The lowest plasmon is taken as the first energy at which ε₁ rises through zero with an ε₂ under 2, or under 5 if that zero is sharp. The strongest peak of energy loss can lie far higher."], "structure": {"cell": {"a": 6.872, "c": 18.423}, "sites": [["Pd", "3a", 0, 0, 0], ["Ti", "3b", 0, 0, 0.5], ["Ti", "9d", 0.5, 0, 0.5], ["S", "6c", 0, 0, 0.243], ["S", "18h", 0.1655, 0.8345, 0.0899]], "relaxed_in": "r²SCAN", "starting_structure": "a calculated one from the Alexandria database"}, "values": {"unscreened_plasma_energy_of_free_electrons_eV": 1.78, "least_unscreened_plasma_energy_over_polarisations_eV": 1.42, "polarisation_of_plasmon_and_onset": "across c", "lowest_plasmon_eV": 7.45, "interband_onset_eV": null, "reflectance_percent": {"450 nm": 38, "550 nm": 38, "633 nm": 34, "650 nm": 35}, "permittivity_at_633_nm": {"ε1": 5.9, "ε2": 9.1}, "dip_in_reflectance": {"wavelength_nm": 630, "reflectance_percent": 34}, "interband_ε2": {"0.5 eV": 23, "0.75 eV": 18, "1 eV": 11, "1.25 eV": 11, "1.5 eV": 13, "2 eV": 9.0, "3 eV": 7.6, "5 eV": 7.8}, "colour_CIELAB": {"L*": 68, "a*": -4, "b*": 0, "C*": 4}, "sunlight_absorbed_by_an_opaque_piece_percent": 61, "daylight_through_a_10_nm_film_percent": 36, "width_of_hyperbolic_range_eV": 0.0, "absorption_of_a_small_sphere_in_water_um2_per_um3": {"400 to 700 nm": 17, "700 to 1350 nm": 6.6}, "mean_interband_ε2_from_800_to_2500_nm": 14}, "ground_state": {"method": "r²SCAN", "program": "dft", "energy_above_hull_meV_per_atom": 79, "magnetic_order": "none"}, "notes_on_the_results": {"notes": ["The free electrons' plasma energy is 1.78 eV (1.9 across c and 1.4 along c). The plasmon is given for light polarised across c, where the crystal conducts best. That polarisation's ε₁ first rises through zero at 0.46 eV, but with an ε₂ of 26 that is too damped to count as a plasmon. The lowest zero that is sharp, or has little loss, is the plasmon at 7.45 eV. By axis, the lowest plasmons are: 7.45 eV (a zero at 0.46 eV is too damped) across c and none under 8 eV (a zero at 0.24 eV is too damped) along c.", "Up to 8 eV, the mean ε₂ of the transitions between bands has local peaks of 13 at 2.3 eV and 9.7 at 4.4 eV. For light polarised across c, the ε₂ of the transitions between bands is already over 1 at 0.3 eV, the lowest energy that is looked at, so no onset is given. A clear window, in which it stays under 1 just above the plasmon, is looked for only where the plasmon lies under 5 eV.", "At 633 nm, depending on the polarisation, it reflects 36% across c and 29% along c, a contrast of 7 points.", "Between 0.5 and 5 eV, a small sphere of it in water absorbs with its most prominent peak at 3.12 eV, where its cross-section for each volume is 30 μm² per μm³ and ε is 1.4 + 6.5i for the polarisation that absorbs most. By 5 eV that cross-section has risen further, to 57. The sphere's plasmon needs ε₁ near −3.5 and a small ε₂.", "From 5.88 eV to 6.51 eV, ε₁ is negative for one polarisation and positive for another, and that is the widest of several such stretches. But to count as hyperbolic it has to be larger in size than ε₂ in both, and no such range is 0.05 eV wide. Within that stretch it comes nearest at 6.40 eV, where ε is −1.1 + 5.6i across c and 0.69 + 5.5i along c.", "The remaining notes are on the crystal's structure and ground state.", "The crystal lies 79 meV per atom above another structure of this formula, one built by analogy with a form of NiTi₄S₈, in space group C2/m."]}, "run_times": {"this_property": ["r²SCAN single point with independent-particle optics (13 atoms, 320 k-points, 156 bands, k·p interpolation between the k-points): 2.2 min on 4 vCPUs (Intel Xeon)."]}}